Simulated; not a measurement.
{"material": "ZrB₁₂ on ZnTe(001)", "family": "metallic compounds on III–V and II–VI semiconductors", "design": {"semiconductor": "ZnTe", "face": "(001)", "contact": "ZrB12"}, "name": "ZrB₁₂ on ZnTe(001)", "semiconductor": "ZnTe", "semiconductor_face": "(001)", "contact": "ZrB12", "contact_structure": "relaxed from COD 8100741", "contact_space_group": "Fm-3m", "spin": "none, so any magnetic order is left out", "terminating_element": null, "segregated_element": null, "method": "Periodic cells of alternating semiconductor and contact, each with two interfaces and its own orientation of the contact, which takes the strain. The learned potential PET-MAD chose each cell's endings and arrangement. Our DFT code then relaxed all but the semiconductor's middle in r²SCAN (PAW, 480 eV). A barrier joins r²SCAN's Fermi level to the bulk's HSE06 band edges through the electrostatic potential in that middle, with spin–orbit coupling in the valence edge. It and the interface energy are means of the cell's two interfaces. The interface energy is against the bulk semiconductor and the strained contact, whose strain energy is the learned potential's, at the chemical potentials given, which are in the middle of any range that is left free, and against the pure element for any added atoms. That with no reservoir has each cell at the potentials that favour it least, of those that the two crystals allow. A relaxation has settled once its forces are under 0.12 eV/Å and the next step promises under 0.03 eV, or once they are under 0.35 eV/Å and two steps have gained under 0.03 eV.", "check_against_measurements": {"summary": "This method failed its comparison with measurements on such contacts. Against 47 published barriers of cleanly laid contacts on III–V crystals, nearly all pure metals and two on an antimony-covered face, it was 0.30 eV off (root mean square), and 0.19 eV too low on average. The difference between two contacts on one crystal was 0.22 eV off, which is worse than the 0.17 eV of predicting none, though the difference between two semiconductors under one metal did beat that. These compounds, the ordered alloys and interface energies are unchecked. So these values are this method's, and aren't known to be a real contact's.", "properties": {}}, "notes": ["every interface is clean and at 0 K; the search lets the outer 3 to 4 Å of each crystal mix, which for a reactive metal can take up most or all of the contact, as that may be only 11 Å thick", "the search is short and can miss the lowest arrangement, and the barriers have no image lowering or band bending", "the k-mesh is shifted to leave out the zone's centre, so states at a band's very edge aren't sampled; a negative barrier means that the Fermi level lies in the band, and its size is rough", "VASP supplied the band edges' small steps from the k-mesh to the true extrema, and the spin–orbit shift", "the comparison with measurements above has no II–VI crystal; in a separate one, electron barriers on ZnS, ZnTe and CdTe were nearly 0.4 eV too low"], "electron_barrier_eV": 0.87, "hole_barrier_eV": 1.09, "hse06_band_gap_eV": 1.96, "interface_energy_J_per_m2": 1.53, "interface_energy_with_no_reservoir_J_per_m2": 2.34, "values_are": "means over the cells", "cells_without_a_result": 0, "barrier_standard_error_eV": 0.18, "barrier_standard_error_is": "from the difference between a cell's two interfaces", "chemical_potentials_against_the_elements_eV": {"Zn": -0.57, "Te": -0.57, "Zr": -1.48, "B": -0.12}, "cells": [{"contact_face": "(111)", "contact_strains_percent": [-0.7, -4.5], "area_angstrom2": 112.2, "formula": "B180Te48Zn53Zr22", "electron_barrier_eV": 0.91, "hole_barrier_eV": 1.05, "interface_energy_J_per_m2": 1.2, "rough_electron_barriers_at_the_semiconductors_upper_and_lower_faces_from_the_field_in_its_middle_eV": [1.26, 0.57], "depth_of_the_deepest_atom_whose_bonding_differs_from_the_bulks_angstrom": 4.6, "k_mesh": [4, 2, 1], "largest_force_eV_per_angstrom": 0.101, "relaxation_settled": true, "thickest_mixed_layer_angstrom": 1.2, "contact_atoms": 202, "contact_atoms_over_3.6_angstrom_from_the_semiconductors": 100, "structure_from_the_learned_potential": {"lattice_angstrom": [[-8.647, 0.0, 0.0], [-4.324, -12.971, 0.0], [5.525, 3.951, 39.669]], "species": ["B", "B", "B", "B", "B", "B", "B", "B", "B", "B", "B", "B", "B", "B", "B", "B", "B", "B", "B", "B", "B", "B", "B", "B", "B", "B", "B", "B", "B", "B", "B", "B", "B", "B", "B", "B", "B", "B", "B", "B", "B", "B", "B", "B", "B", "Zr", "Zr", "Zr", "Zr", "Zr", "Zn", "Zn", "Zn", "Zn", "Zn", "Zr", "Te", "Te", "Te", "Te", "Te", "Te", "Zn", "Zn", "Zn", "Zn", "Zn", "Zn", "Zn", "Te", "Te", "Te", "Te", "Te", "Te", "Zn", "Zn", "Zn", "Zn", "Zn", "Zn", "Te", "Te", "Te", "Te", "Te", "Te", "Zn", "Zn", "Zn", "Zn", "Zn", "Zn", "Te", "Te", "Te", "Te", "Te", "Te", "Zn", "Zn", "Zn", "Zn", "Zn", "Zn", "Te", "Te", "Te", "Te", "Te", "Te", "Zn", "Zn", "Zn", "Zn", "Zn", "Zn", "Te", "Te", "Te", "Te", "Te", "Te", "Zn", "Zn", "Zn", "Zn", "Zn", "Zn", "Te", "Te", "Te", "Te", "Te", "Te", "Zn", "Zn", "Zn", "Zn", "Zn", "Zn", "Te", "Te", "Te", "Te", "Te", "Te", "Zr", "Zn", "Zn", "Zn", "Zn", "Zn", "Zr", "Zr", "Zr", "Zr", "Zr", "B", "B", "B", "B", "B", "B", "B", "B", "B", "B", "B", "B", "B", "B", "B", "B", "B", "B", "B", "B", "B", "B", "B", "B", "B", "B", "B", "B", "B", "B", "B", "B", "B", "B", "B", "B", "B", "B", "B", "B", "B", "B", "B", "B", "B", "B", "B", "B", "B", "B", "B", "B", "B", "B", "B", "B", "B", "B", "B", "B", "Zr", "Zr", "Zr", "Zr", "Zr", "B", "B", "B", "B", "B", "B", "B", "B", "B", "B", "B", "B", "B", "B", "B", "B", "B", "B", "B", "B", "B", "B", "B", "B", "B", "B", "B", "B", "B", "B", "B", "B", "B", "B", "B", "B", "B", "B", "B", "B", "B", "B", "B", "B", "B", "B", "B", "B", "B", "B", "B", "B", "B", "B", "B", "B", "B", "B", "B", "B", "Zr", "Zr", "Zr", "Zr", "Zr", "B", "B", "B", "B", "B", "B", "B", "B", "B", "B", "B", "B", "B", "B", "B"], "cartesian_positions_angstrom": [[-6.026, -10.956, -14.866], [-6.027, -5.771, -14.86], [-10.352, -6.62, -14.865], [-10.346, -11.807, -14.85], [-3.106, -9.215, -14.865], [-7.432, -8.364, -14.862], [-7.432, -6.633, -14.859], [-4.564, -8.33, -14.858], [-3.111, -5.763, -14.857], [-11.749, -10.942, -14.852], [-7.433, -11.812, -14.85], [-10.346, -8.35, -14.854], [-8.888, -9.247, -14.851], [-6.023, -9.228, -14.849], [-6.024, -4.04, -14.842], [-0.232, -0.533, -14.84], [-7.416, -1.438, -14.84], [-3.112, -4.033, -14.842], [-7.425, -3.168, -14.845], [-4.568, -3.14, -14.844], [-6.016, -0.567, -14.832], [-8.884, -5.74, -14.84], [-4.565, -6.657, -14.845], [-4.554, -11.833, -14.84], [-8.888, -4.068, -14.834], [-4.563, -1.466, -14.836], [-3.11, -0.571, -14.832], [-1.699, -1.425, -14.823], [-8.887, -10.92, -14.829], [-1.703, -3.174, -14.82], [-5.594, -4.92, -13.352], [-5.575, -10.112, -13.357], [-9.899, -7.471, -13.36], [-8.381, -1.39, -13.346], [-4.087, -9.201, -13.351], [-9.906, -12.654, -13.336], [-8.409, -8.381, -13.347], [-8.386, -3.212, -13.343], [-4.098, -4.014, -13.329], [-1.264, -2.298, -13.321], [-4.08, -5.783, -13.329], [-8.393, -6.608, -13.323], [-4.062, -10.968, -13.32], [-4.091, -0.598, -13.31], [-8.389, -11.78, -13.304], [-5.997, -12.657, -13.013], [-10.324, -10.041, -13.017], [-6.0, -2.33, -13.022], [-6.006, -7.523, -13.016], [-1.684, -4.91, -13.01], [-3.147, -7.477, -12.363], [-7.425, -10.068, -12.278], [-3.197, -2.32, -12.26], [-11.72, -12.571, -12.236], [-7.407, -5.032, -12.225], [-8.816, -2.283, -11.191], [-6.389, -8.497, -10.143], [-1.983, -0.062, -10.067], [-2.076, -4.369, -10.058], [-10.658, -8.723, -10.072], [-6.578, -4.052, -9.948], [-6.528, -0.356, -9.804], [-10.925, -10.942, -8.84], [-4.312, -8.519, -8.608], [-8.452, -8.481, -8.576], [-4.281, -4.271, -8.509], [-4.11, -0.148, -8.474], [-8.662, -4.338, -8.379], [-0.076, -0.053, -8.274], [-8.641, -6.484, -6.879], [-8.674, -2.2, -6.81], [-4.309, -6.442, -6.96], [-4.301, -2.196, -6.88], [-8.643, -10.811, -7.052], [-4.317, -10.726, -6.935], [-6.486, -10.809, -5.35], [-6.486, -6.486, -5.35], [-10.809, -10.809, -5.35], [-2.162, -6.486, -5.35], [-2.162, -2.162, -5.35], [-6.486, -2.162, -5.35], [-6.486, -8.647, -3.822], [-6.486, -4.324, -3.822], [-10.809, -8.647, -3.822], [-2.162, -4.324, -3.822], [-2.162, 0.0, -3.822], [-6.486, 0.0, -3.822], [-4.324, -12.971, -2.293], [-4.324, -8.647, -2.293], [-8.647, -12.971, -2.293], [-8.647, -8.647, -2.293], [-8.647, -4.324, -2.293], [-4.324, -4.324, -2.293], [-4.324, -10.809, -0.764], [-4.324, -6.486, -0.764], [-8.647, -10.809, -0.764], [-8.647, -6.486, -0.764], [-8.647, -2.162, -0.764], [-4.324, -2.162, -0.764], [-6.486, -2.162, 0.764], [-10.809, -10.809, 0.764], [-2.162, -2.162, 0.764], [-6.486, -10.809, 0.764], [-6.486, -6.486, 0.764], [-2.162, -6.486, 0.764], [-6.486, 0.0, 2.293], [-10.809, -8.647, 2.293], [-2.162, 0.0, 2.293], [-6.486, -8.647, 2.293], [-6.486, -4.324, 2.293], [-2.162, -4.324, 2.293], [-4.324, -4.324, 3.822], [-8.647, -12.971, 3.822], [-8.647, -4.324, 3.822], [-4.324, -12.971, 3.822], [-4.324, -8.647, 3.822], [-8.647, -8.647, 3.822], [-4.324, -2.162, 5.35], [-8.647, -10.809, 5.35], [-8.647, -2.162, 5.35], [-4.324, -10.809, 5.35], [-4.324, -6.486, 5.35], [-8.647, -6.486, 5.35], [-10.822, -6.423, 6.875], [-2.17, -2.204, 6.904], [-6.473, -6.436, 6.845], [-6.489, -2.118, 6.898], [-10.823, -10.879, 6.873], [-6.474, -10.872, 6.846], [-6.28, -8.656, 8.272], [-10.732, -8.656, 8.311], [-6.503, -4.312, 8.389], [-6.526, -12.982, 8.416], [-2.214, -4.34, 8.503], [-10.868, -12.961, 8.511], [-8.462, -8.63, 9.626], [-8.598, -4.429, 9.976], [-4.152, -8.654, 9.894], [-8.631, -12.892, 10.012], [-4.437, -4.21, 10.026], [-0.122, -0.157, 10.038], [-8.743, -6.736, 11.361], [-8.717, -10.508, 11.423], [-4.404, -10.798, 11.474], [-4.444, -6.536, 11.476], [-8.948, -2.369, 11.545], [-4.616, -2.007, 11.55], [-6.352, -8.704, 12.508], [-7.622, -6.016, 13.614], [-7.613, -11.437, 13.624], [-7.588, -0.996, 13.651], [-3.21, -8.735, 13.653], [-3.268, -3.48, 13.66], [-9.07, -8.739, 14.364], [-9.046, -3.474, 14.384], [-4.721, -0.996, 14.39], [-4.713, -11.323, 14.385], [-4.714, -6.119, 14.386], [-2.334, -5.225, 14.683], [-5.149, -8.722, 14.676], [-10.985, -12.231, 14.688], [-2.321, -0.057, 14.706], [-6.649, -4.424, 14.704], [-10.948, -7.018, 14.714], [-6.675, -7.811, 14.711], [-6.67, -9.632, 14.712], [-10.951, -10.442, 14.723], [-5.145, -3.558, 14.738], [-9.466, -6.087, 14.725], [-9.468, -11.372, 14.729], [-0.82, -0.922, 14.744], [-6.639, -2.653, 14.756], [-2.318, -1.825, 14.758], [-4.709, -9.596, 16.192], [-4.709, -7.852, 16.19], [-9.037, -6.988, 16.204], [-9.037, -10.467, 16.206], [-1.838, -4.372, 16.213], [-7.64, -7.863, 16.208], [-7.639, -9.591, 16.208], [-3.298, -6.996, 16.213], [-6.164, -0.11, 16.22], [-11.947, -10.455, 16.22], [-11.941, -12.188, 16.23], [-3.293, -5.264, 16.226], [-4.704, -2.683, 16.235], [-6.174, -10.491, 16.215], [-9.027, -1.798, 16.236], [-3.296, -0.087, 16.239], [-6.17, -12.161, 16.227], [-7.62, -4.393, 16.235], [-6.176, -6.959, 16.215], [-6.17, -5.29, 16.226], [-10.491, -9.563, 16.232], [-10.491, -7.89, 16.232], [-1.838, -2.699, 16.245], [-0.376, -0.071, 16.245], [-4.699, -4.411, 16.242], [-9.022, -5.257, 16.237], [-7.621, -2.664, 16.252], [-6.164, -1.782, 16.247], [-9.023, -12.197, 16.245], [-3.296, -1.817, 16.257], [-1.354, -1.822, 17.703], [-10.015, -12.209, 17.691], [-5.682, -9.608, 17.673], [-9.993, -7.012, 17.686], [-5.682, -4.426, 17.696], [-2.842, -0.941, 17.709], [-11.492, -11.312, 17.693], [-7.171, -8.728, 17.675], [-2.84, -6.144, 17.686], [-7.164, -3.541, 17.704], [-1.361, -0.055, 17.7], [-9.997, -10.444, 17.689], [-5.682, -7.846, 17.672], [-10.012, -5.246, 17.686], [-5.678, -2.66, 17.706], [-7.615, -6.129, 18.306], [-3.287, -3.534, 18.3], [-7.612, -0.944, 18.305], [-7.616, -11.318, 18.3], [-3.286, -8.722, 18.279], [-8.08, -3.554, 19.078], [-3.758, -0.924, 19.084], [-12.404, -11.319, 19.076], [-8.076, -8.733, 19.063], [-3.753, -6.137, 19.067], [-9.548, -2.655, 19.083], [-5.25, -0.069, 19.081], [-5.233, -10.434, 19.069], [-9.551, -7.847, 19.073], [-5.236, -5.259, 19.081], [-9.572, -4.416, 19.077], [-5.224, -1.829, 19.088], [-5.243, -12.195, 19.088], [-9.556, -9.611, 19.077], [-5.229, -7.021, 19.067], [-7.618, -4.404, 20.537], [-3.304, -1.822, 20.517], [-11.947, -12.187, 20.534], [-7.622, -9.596, 20.524], [-3.298, -7.008, 20.52], [-7.626, -2.666, 20.518], [-3.293, -0.086, 20.552], [-11.945, -10.452, 20.532], [-7.622, -7.858, 20.512], [-3.298, -5.27, 20.525], [-1.916, -2.679, 20.509], [-6.234, -0.072, 20.528], [-6.237, -10.459, 20.51], [-10.558, -7.864, 20.511], [-6.232, -5.265, 20.525], [-9.099, -1.773, 20.538], [-9.084, -12.153, 20.524], [-4.77, -9.555, 20.529], [-9.092, -6.961, 20.526], [-4.765, -4.368, 20.527], [-9.085, -5.306, 20.517], [-4.775, -2.713, 20.54], [-0.441, -0.118, 20.53], [-9.088, -10.498, 20.527], [-4.772, -7.901, 20.531], [-1.908, -4.414, 20.524], [-6.238, -1.808, 20.515], [-6.232, -12.195, 20.536], [-10.556, -9.598, 20.516], [-6.236, -6.998, 20.501], [-8.619, -4.425, 21.968], [-4.279, -1.818, 21.971], [-4.297, -12.201, 21.974], [-8.613, -9.612, 21.972], [-4.276, -7.015, 21.972], [-1.446, -3.533, 21.965], [-5.771, -0.95, 21.972], [-5.773, -11.309, 21.975], [-10.092, -8.728, 21.969], [-5.767, -6.15, 21.963], [-8.603, -2.666, 21.971], [-4.299, -0.059, 21.984], [-4.287, -10.44, 21.978], [-8.605, -7.854, 21.965], [-4.292, -5.257, 21.969], [-6.225, -8.722, 22.759], [-10.555, -6.132, 22.758], [-6.232, -3.539, 22.756], [-1.906, -0.941, 22.754], [-10.559, -11.314, 22.773], [-6.679, -6.139, 23.343], [-2.358, -3.544, 23.343], [-6.684, -0.941, 23.351], [-6.683, -11.317, 23.359], [-11.002, -8.737, 23.354], [-8.166, -5.258, 23.35], [-3.836, -2.654, 23.355], [-8.172, -0.065, 23.358], [-8.17, -10.437, 23.367], [-3.832, -7.844, 23.364], [-8.161, -7.022, 23.352], [-3.843, -4.422, 23.352], [-8.163, -1.832, 23.357], [-8.17, -12.201, 23.374], [-3.844, -9.609, 23.367]]}, "structure_relaxed_in_r2scan": {"lattice_angstrom": [[-8.647, 0.0, 0.0], [-4.324, -12.971, 0.0], [5.445, 4.039, 39.866]], "species": ["B", "B", "B", "B", "B", "B", "B", "B", "B", "B", "B", "B", "B", "B", "B", "B", "B", "B", "B", "B", "B", "B", "B", "B", "B", "B", "B", "B", "B", "B", "B", "B", "B", "B", "B", "B", "B", "B", "B", "B", "B", "B", "B", "B", "B", "Zr", "Zr", "Zr", "Zr", "Zr", "Zn", "Zn", "Zn", "Zn", "Zn", "Zr", "Te", "Te", "Te", "Te", "Te", "Te", "Zn", "Zn", "Zn", "Zn", "Zn", "Zn", "Zn", "Te", "Te", "Te", "Te", "Te", "Te", "Zn", "Zn", "Zn", "Zn", "Zn", "Zn", "Te", "Te", "Te", "Te", "Te", "Te", "Zn", "Zn", "Zn", "Zn", "Zn", "Zn", "Te", "Te", "Te", "Te", "Te", "Te", "Zn", "Zn", "Zn", "Zn", "Zn", "Zn", "Te", "Te", "Te", "Te", "Te", "Te", "Zn", "Zn", "Zn", "Zn", "Zn", "Zn", "Te", "Te", "Te", "Te", "Te", "Te", "Zn", "Zn", "Zn", "Zn", "Zn", "Zn", "Te", "Te", "Te", "Te", "Te", "Te", "Zn", "Zn", "Zn", "Zn", "Zn", "Zn", "Te", "Te", "Te", "Te", "Te", "Te", "Zr", "Zn", "Zn", "Zn", "Zn", "Zn", "Zr", "Zr", "Zr", "Zr", "Zr", "B", "B", "B", "B", "B", "B", "B", "B", "B", "B", "B", "B", "B", "B", "B", "B", "B", "B", "B", "B", "B", "B", "B", "B", "B", "B", "B", "B", "B", "B", "B", "B", "B", "B", "B", "B", "B", "B", "B", "B", "B", "B", "B", "B", "B", "B", "B", "B", "B", "B", "B", "B", "B", "B", "B", "B", "B", "B", "B", "B", "Zr", "Zr", "Zr", "Zr", "Zr", "B", "B", "B", "B", "B", "B", "B", "B", "B", "B", "B", "B", "B", "B", "B", "B", "B", "B", "B", "B", "B", "B", "B", "B", "B", "B", "B", "B", "B", "B", "B", "B", "B", "B", "B", "B", "B", "B", "B", "B", "B", "B", "B", "B", "B", "B", "B", "B", "B", "B", "B", "B", "B", "B", "B", "B", "B", "B", "B", "B", "Zr", "Zr", "Zr", "Zr", "Zr", "B", "B", "B", "B", "B", "B", "B", "B", "B", "B", "B", "B", "B", "B", "B"], "cartesian_positions_angstrom": [[-6.014, -11.037, -14.915], [-6.007, -5.856, -14.937], [-10.327, -6.691, -14.944], [-10.325, -11.877, -14.916], [-3.095, -9.307, -14.943], [-7.416, -8.422, -14.952], [-7.415, -6.696, -14.904], [-4.563, -8.427, -14.93], [-3.096, -5.857, -14.904], [-11.737, -11.033, -14.897], [-7.417, -11.882, -14.907], [-10.346, -8.43, -14.898], [-8.88, -9.302, -14.921], [-6.025, -9.303, -14.909], [-6.017, -4.12, -14.888], [-0.246, -0.608, -14.904], [-7.405, -1.504, -14.897], [-3.1, -4.124, -14.942], [-7.408, -3.23, -14.932], [-4.558, -3.233, -14.912], [-5.998, -0.643, -14.9], [-8.87, -5.798, -14.902], [-4.554, -6.756, -14.897], [-4.554, -11.914, -14.903], [-8.893, -4.128, -14.92], [-4.549, -1.546, -14.882], [-3.102, -0.637, -14.905], [-1.704, -1.484, -14.9], [-8.87, -10.978, -14.878], [-1.707, -3.251, -14.899], [-5.572, -5.0, -13.39], [-5.575, -10.163, -13.39], [-9.89, -7.559, -13.397], [-8.379, -1.445, -13.389], [-4.081, -9.296, -13.391], [-9.888, -12.732, -13.371], [-8.392, -8.429, -13.387], [-8.383, -3.289, -13.411], [-4.074, -4.125, -13.38], [-1.274, -2.368, -13.399], [-4.079, -5.877, -13.365], [-8.404, -6.679, -13.372], [-4.084, -11.042, -13.359], [-4.079, -0.644, -13.346], [-8.389, -11.852, -13.337], [-6.0, -12.741, -13.052], [-10.328, -10.113, -13.103], [-5.996, -2.41, -13.102], [-6.011, -7.615, -13.09], [-1.683, -4.959, -13.072], [-3.14, -7.578, -12.428], [-7.434, -10.132, -12.339], [-3.184, -2.389, -12.382], [-11.732, -12.693, -12.31], [-7.424, -5.061, -12.306], [-8.923, -2.393, -11.289], [-6.446, -8.614, -10.133], [-1.966, -0.153, -10.048], [-2.089, -4.451, -10.059], [-10.73, -8.553, -10.019], [-6.608, -3.994, -10.01], [-6.535, -0.249, -9.781], [-10.996, -10.827, -9.018], [-4.393, -8.515, -8.572], [-8.471, -8.492, -8.552], [-4.29, -4.256, -8.547], [-4.111, -0.122, -8.488], [-8.676, -4.338, -8.391], [-0.074, -0.061, -8.253], [-8.634, -6.477, -6.865], [-8.672, -2.212, -6.793], [-4.328, -6.426, -6.946], [-4.304, -2.189, -6.882], [-8.628, -10.807, -7.014], [-4.32, -10.74, -6.897], [-6.486, -10.809, -5.35], [-6.486, -6.486, -5.35], [-10.809, -10.809, -5.35], [-2.162, -6.486, -5.35], [-2.162, -2.162, -5.35], [-6.486, -2.162, -5.35], [-6.486, -8.647, -3.822], [-6.486, -4.324, -3.822], [-10.809, -8.647, -3.822], [-2.162, -4.324, -3.822], [-2.162, 0.0, -3.822], [-6.486, 0.0, -3.822], [-4.324, -12.971, -2.293], [-4.324, -8.647, -2.293], [-8.647, -12.971, -2.293], [-8.647, -8.647, -2.293], [-8.647, -4.324, -2.293], [-4.324, -4.324, -2.293], [-4.324, -10.809, -0.764], [-4.324, -6.486, -0.764], [-8.647, -10.809, -0.764], [-8.647, -6.486, -0.764], [-8.647, -2.162, -0.764], [-4.324, -2.162, -0.764], [-6.486, -2.162, 0.764], [-10.809, -10.809, 0.764], [-2.162, -2.162, 0.764], [-6.486, -10.809, 0.764], [-6.486, -6.486, 0.764], [-2.162, -6.486, 0.764], [-6.486, 0.0, 2.293], [-10.809, -8.647, 2.293], [-2.162, 0.0, 2.293], [-6.486, -8.647, 2.293], [-6.486, -4.324, 2.293], [-2.162, -4.324, 2.293], [-4.324, -4.324, 3.822], [-8.647, -12.971, 3.822], [-8.647, -4.324, 3.822], [-4.324, -12.971, 3.822], [-4.324, -8.647, 3.822], [-8.647, -8.647, 3.822], [-4.324, -2.162, 5.35], [-8.647, -10.809, 5.35], [-8.647, -2.162, 5.35], [-4.324, -10.809, 5.35], [-4.324, -6.486, 5.35], [-8.647, -6.486, 5.35], [-10.823, -6.414, 6.898], [-2.172, -2.225, 6.929], [-6.476, -6.438, 6.857], [-6.489, -2.096, 6.922], [-10.823, -10.878, 6.895], [-6.477, -10.862, 6.858], [-6.256, -8.652, 8.27], [-10.697, -8.65, 8.32], [-6.495, -4.303, 8.391], [-6.525, -12.986, 8.412], [-2.194, -4.346, 8.538], [-10.855, -12.947, 8.538], [-8.425, -8.627, 9.648], [-8.551, -4.356, 10.031], [-4.109, -8.657, 9.917], [-8.594, -12.946, 10.055], [-4.438, -4.224, 10.051], [-0.128, -0.13, 10.049], [-8.678, -6.702, 11.374], [-8.673, -10.528, 11.433], [-4.458, -10.766, 11.479], [-4.48, -6.569, 11.481], [-8.993, -2.297, 11.565], [-4.674, -2.054, 11.571], [-6.393, -8.693, 12.554], [-7.682, -6.047, 13.719], [-7.676, -11.389, 13.728], [-7.666, -1.0, 13.712], [-3.292, -8.715, 13.743], [-3.348, -3.452, 13.725], [-9.154, -8.725, 14.458], [-9.123, -3.442, 14.463], [-4.799, -1.008, 14.47], [-4.776, -11.308, 14.439], [-4.776, -6.116, 14.445], [-2.414, -5.196, 14.746], [-5.201, -8.71, 14.754], [-11.06, -12.234, 14.744], [-2.383, -0.03, 14.786], [-6.71, -4.429, 14.783], [-11.044, -6.956, 14.764], [-6.724, -7.807, 14.777], [-6.717, -9.619, 14.776], [-11.046, -10.472, 14.766], [-5.234, -3.54, 14.804], [-9.556, -6.057, 14.785], [-9.557, -11.374, 14.78], [-0.905, -0.916, 14.81], [-6.742, -2.679, 14.827], [-2.412, -1.776, 14.827], [-4.755, -9.594, 16.265], [-4.754, -7.832, 16.266], [-9.116, -6.972, 16.255], [-9.116, -10.46, 16.255], [-1.926, -4.33, 16.278], [-7.718, -7.855, 16.262], [-7.717, -9.577, 16.258], [-3.366, -6.956, 16.331], [-6.253, -0.128, 16.278], [-12.014, -10.471, 16.323], [-12.032, -12.201, 16.292], [-3.386, -5.224, 16.291], [-4.78, -2.671, 16.298], [-6.225, -10.459, 16.32], [-9.103, -1.783, 16.303], [-3.379, -0.053, 16.31], [-6.252, -12.124, 16.308], [-7.704, -4.402, 16.307], [-6.228, -6.971, 16.321], [-6.254, -5.306, 16.304], [-10.568, -9.563, 16.264], [-10.568, -7.866, 16.266], [-1.918, -2.657, 16.33], [-0.474, -0.053, 16.341], [-4.8, -4.402, 16.342], [-9.117, -5.236, 16.337], [-7.714, -2.674, 16.359], [-6.245, -1.801, 16.329], [-9.119, -12.194, 16.335], [-3.39, -1.782, 16.358], [-1.402, -1.744, 17.821], [-10.133, -12.258, 17.796], [-5.662, -9.593, 17.8], [-10.12, -6.948, 17.749], [-5.804, -4.5, 17.829], [-2.936, -0.872, 17.833], [-11.614, -11.387, 17.814], [-7.176, -8.72, 17.735], [-2.968, -6.028, 17.818], [-7.265, -3.586, 17.833], [-1.471, 0.036, 17.832], [-10.12, -10.48, 17.748], [-5.663, -7.843, 17.799], [-10.13, -5.169, 17.798], [-5.726, -2.72, 17.815], [-7.721, -6.207, 18.188], [-3.367, -3.497, 18.176], [-7.694, -0.951, 18.18], [-7.722, -11.226, 18.192], [-3.291, -8.721, 18.177], [-8.177, -3.801, 19.25], [-3.854, -0.656, 19.246], [-12.497, -11.524, 19.266], [-8.149, -8.727, 19.073], [-3.861, -5.874, 19.27], [-9.431, -2.579, 19.208], [-5.515, -0.192, 19.244], [-5.1, -10.339, 19.276], [-9.619, -7.831, 19.091], [-5.523, -5.377, 19.298], [-9.84, -4.27, 19.252], [-5.114, -1.878, 19.197], [-5.503, -12.066, 19.301], [-9.632, -9.597, 19.092], [-5.086, -7.092, 19.272], [-7.621, -4.178, 20.896], [-3.466, -1.949, 20.363], [-11.955, -12.037, 20.867], [-7.68, -9.59, 20.524], [-3.521, -7.124, 20.434], [-7.796, -2.51, 20.371], [-3.297, -0.288, 20.893], [-12.147, -10.32, 20.476], [-7.696, -7.799, 20.471], [-3.31, -5.424, 20.889], [-2.04, -2.86, 20.369], [-6.166, 0.092, 20.876], [-6.367, -10.621, 20.449], [-10.673, -7.861, 20.486], [-6.211, -5.111, 20.914], [-9.297, -1.792, 20.745], [-8.954, -12.215, 20.41], [-5.051, -9.574, 20.888], [-9.175, -6.924, 20.532], [-4.72, -4.382, 20.554], [-8.97, -5.227, 20.432], [-4.957, -2.683, 20.716], [-0.414, -0.092, 20.589], [-9.138, -10.516, 20.498], [-5.066, -7.836, 20.896], [-1.851, -4.556, 20.884], [-6.36, -1.612, 20.377], [-6.226, -12.312, 20.904], [-10.648, -9.6, 20.529], [-6.368, -6.784, 20.415], [-8.902, -4.479, 22.026], [-4.171, -1.695, 21.977], [-4.518, -12.237, 22.105], [-8.707, -9.621, 21.983], [-4.186, -6.886, 22.062], [-1.504, -3.277, 22.013], [-5.826, -1.174, 22.014], [-5.832, -11.085, 22.072], [-10.176, -8.685, 21.982], [-5.827, -6.375, 22.049], [-8.495, -2.768, 21.988], [-4.577, 0.019, 22.02], [-4.216, -10.514, 22.089], [-8.649, -7.848, 21.978], [-4.55, -5.18, 22.087], [-6.33, -8.725, 23.102], [-10.617, -6.144, 23.082], [-6.312, -3.556, 23.097], [-1.987, -0.897, 23.103], [-10.641, -11.284, 23.093], [-6.768, -6.182, 23.447], [-2.417, -3.465, 23.436], [-6.736, -0.999, 23.44], [-6.78, -11.254, 23.462], [-11.023, -8.7, 23.446], [-8.278, -5.279, 23.438], [-3.887, -2.569, 23.44], [-8.255, -0.111, 23.47], [-8.284, -10.396, 23.455], [-3.859, -7.813, 23.477], [-8.263, -7.047, 23.442], [-3.951, -4.337, 23.46], [-8.207, -1.886, 23.452], [-8.282, -12.164, 23.45], [-3.859, -9.593, 23.482]]}}, {"contact_face": "(110)", "contact_strains_percent": [1.3, -4.5], "area_angstrom2": 112.2, "formula": "B182Te49Zn53Zr20", "electron_barrier_eV": 0.83, "hole_barrier_eV": 1.12, "interface_energy_J_per_m2": 1.86, "rough_electron_barriers_at_the_semiconductors_upper_and_lower_faces_from_the_field_in_its_middle_eV": [0.77, 0.9], "k_mesh": [4, 2, 1], "largest_force_eV_per_angstrom": 0.128, "relaxation_settled": true, "thickest_mixed_layer_angstrom": 0.5, "contact_atoms": 202, "contact_atoms_over_3.6_angstrom_from_the_semiconductors": 132, "structure_from_the_learned_potential": {"lattice_angstrom": [[8.647, 0.0, 0.0], [0.0, 12.971, 0.0], [2.526, 1.694, 40.187]], "species": ["Zr", "Zr", "B", "Zr", "B", "B", "B", "B", "B", "B", "B", "B", "B", "B", "B", "B", "B", "B", "B", "B", "B", "B", "B", "B", "B", "B", "B", "B", "B", "B", "B", "B", "B", "B", "B", "B", "B", "B", "B", "B", "B", "B", "Zr", "Zr", "Zr", "B", "B", "B", "Zr", "Zn", "Zn", "Zn", "Te", "Zn", "Zn", "Te", "Te", "Te", "Te", "Te", "Te", "Zn", "Zn", "Zn", "Zn", "Zn", "Zn", "Te", "Te", "Te", "Te", "Te", "Te", "Zn", "Zn", "Zn", "Zn", "Zn", "Zn", "Te", "Te", "Te", "Te", "Te", "Te", "Zn", "Zn", "Zn", "Zn", "Zn", "Zn", "Te", "Te", "Te", "Te", "Te", "Te", "Zn", "Zn", "Zn", "Zn", "Zn", "Zn", "Te", "Te", "Te", "Te", "Te", "Te", "Zn", "Zn", "Zn", "Zn", "Zn", "Zn", "Te", "Te", "Te", "Te", "Te", "Te", "Zn", "Zn", "Zn", "Zn", "Zn", "Zn", "Te", "Te", "Te", "Te", "Te", "Te", "Zn", "Zn", "Zn", "Zn", "Zn", "Zn", "Te", "Te", "Te", "Te", "Te", "Te", "Zn", "Zn", "Zn", "Zn", "Zr", "Zn", "Zn", "Zr", "Zr", "Zr", "B", "B", "B", "B", "B", "B", "B", "B", "B", "B", "B", "B", "B", "B", "B", "B", "B", "B", "B", "B", "B", "B", "B", "B", "B", "B", "B", "B", "B", "B", "B", "B", "B", "B", "B", "B", "B", "B", "Zr", "Zr", "Zr", "B", "B", "B", "B", "B", "B", "B", "B", "B", "B", "B", "B", "B", "B", "B", "B", "B", "B", "B", "B", "B", "B", "B", "B", "B", "B", "B", "B", "B", "B", "B", "B", "B", "B", "B", "B", "Zr", "Zr", "Zr", "B", "B", "B", "B", "B", "B", "B", "B", "B", "B", "B", "B", "B", "B", "B", "B", "B", "B", "B", "B", "B", "B", "B", "B", "B", "B", "B", "B", "B", "B", "B", "B", "B", "B", "B", "B", "Zr", "Zr", "Zr", "B", "B", "B", "B", "B", "B", "B", "B", "B", "B", "B", "B", "B", "B", "B", "B", "B", "B", "B", "B", "B", "B", "B", "B", "B", "B", "B", "B", "B", "B"], "cartesian_positions_angstrom": [[1.72, 8.437, -15.729], [7.576, 12.502, -15.513], [3.58, 12.158, -15.628], [4.455, 4.42, -15.409], [0.704, 3.567, -15.518], [6.43, 7.808, -15.576], [5.562, 9.225, -15.605], [8.376, 4.912, -15.514], [2.732, 0.645, -15.598], [0.398, 10.487, -14.672], [6.079, 10.666, -14.688], [3.059, 6.439, -14.654], [4.067, 9.217, -14.699], [3.125, 10.744, -14.67], [5.043, 12.118, -14.697], [3.264, 2.087, -14.613], [6.331, 1.703, -14.637], [1.23, 0.611, -14.637], [6.887, 4.881, -14.568], [0.205, 6.337, -14.583], [5.953, 6.408, -14.584], [2.153, 3.5, -14.58], [7.84, 7.78, -14.564], [0.344, 2.166, -14.577], [6.394, 3.384, -13.815], [4.604, 10.638, -13.844], [0.789, 12.128, -13.771], [7.469, 10.673, -13.766], [2.609, 4.936, -13.73], [3.7, 7.844, -13.745], [8.268, 9.204, -13.69], [5.436, 0.517, -13.738], [1.592, 6.278, -13.676], [4.722, 2.075, -13.741], [1.82, 2.008, -13.665], [1.802, 10.818, -13.649], [7.397, 6.312, -13.631], [4.568, 6.423, -13.627], [7.623, 2.221, -13.584], [1.256, 9.238, -13.376], [7.06, 0.671, -13.296], [2.134, 7.837, -13.247], [0.229, 4.252, -13.228], [5.968, 8.591, -13.234], [3.148, 12.844, -13.274], [7.912, 12.237, -13.058], [4.132, 4.92, -12.883], [4.922, 3.537, -12.913], [0.329, 10.61, -11.77], [6.28, 12.425, -11.757], [2.618, 6.254, -11.739], [6.642, 2.458, -11.686], [4.456, 10.679, -11.645], [7.062, 6.376, -11.573], [1.905, 2.128, -11.586], [6.81, 8.616, -10.127], [1.966, 12.879, -10.112], [2.181, 8.476, -10.048], [2.12, 4.225, -10.004], [6.572, 4.449, -9.926], [6.392, 0.642, -9.559], [4.393, 8.66, -8.58], [4.321, 4.34, -8.432], [4.11, 12.994, -8.396], [0.202, 8.48, -8.387], [0.037, 4.282, -8.361], [8.612, 0.001, -8.336], [4.269, 2.207, -6.868], [4.34, 6.524, -6.947], [4.326, 10.793, -6.956], [0.027, 2.156, -6.824], [0.009, 6.416, -6.83], [8.653, 10.74, -6.927], [6.486, 10.809, -5.35], [6.486, 2.162, -5.35], [6.486, 6.486, -5.35], [2.162, 10.809, -5.35], [2.162, 2.162, -5.35], [2.162, 6.486, -5.35], [6.486, 12.971, -3.822], [6.486, 4.324, -3.822], [6.486, 8.647, -3.822], [2.162, 12.971, -3.822], [2.162, 4.324, -3.822], [2.162, 8.647, -3.822], [0.0, 8.647, -2.293], [0.0, 0.0, -2.293], [0.0, 4.324, -2.293], [4.324, 8.647, -2.293], [4.324, 0.0, -2.293], [4.324, 4.324, -2.293], [0.0, 10.809, -0.764], [0.0, 2.162, -0.764], [0.0, 6.486, -0.764], [4.324, 10.809, -0.764], [4.324, 2.162, -0.764], [4.324, 6.486, -0.764], [2.162, 6.486, 0.764], [2.162, 10.809, 0.764], [2.162, 2.162, 0.764], [6.486, 6.486, 0.764], [6.486, 10.809, 0.764], [6.486, 2.162, 0.764], [2.162, 8.647, 2.293], [2.162, 12.971, 2.293], [2.162, 4.324, 2.293], [6.486, 8.647, 2.293], [6.486, 12.971, 2.293], [6.486, 4.324, 2.293], [4.324, 4.324, 3.822], [4.324, 8.647, 3.822], [4.324, 0.0, 3.822], [8.647, 4.324, 3.822], [8.647, 8.647, 3.822], [8.647, 0.0, 3.822], [4.324, 6.486, 5.35], [4.324, 10.809, 5.35], [4.324, 2.162, 5.35], [8.647, 6.486, 5.35], [8.647, 10.809, 5.35], [8.647, 2.162, 5.35], [6.48, 2.213, 6.875], [6.494, 6.475, 6.853], [6.486, 10.777, 6.866], [2.168, 2.192, 6.852], [2.158, 6.479, 6.844], [2.158, 10.752, 6.867], [2.074, 12.96, 8.343], [2.176, 4.351, 8.395], [6.42, 12.971, 8.374], [6.576, 4.368, 8.438], [6.468, 8.612, 8.429], [2.135, 8.593, 8.446], [4.341, 4.617, 9.839], [4.202, 0.036, 9.823], [8.559, 0.137, 9.869], [4.308, 8.436, 9.934], [8.612, 8.42, 9.972], [0.096, 4.355, 10.036], [4.749, 2.262, 11.178], [8.565, 10.801, 11.245], [4.162, 10.798, 11.452], [0.336, 2.128, 11.51], [0.034, 6.402, 11.687], [4.483, 6.484, 11.724], [6.388, 11.0, 12.809], [3.872, 3.768, 13.134], [1.344, 12.126, 13.157], [2.249, 6.859, 13.156], [4.103, 0.409, 13.408], [7.261, 2.702, 13.458], [8.54, 10.097, 13.916], [7.125, 5.909, 14.394], [1.279, 1.702, 14.433], [3.999, 10.051, 14.415], [6.156, 0.81, 14.532], [5.233, 2.187, 14.612], [5.641, 12.139, 14.679], [5.812, 3.778, 14.893], [3.582, 2.186, 14.907], [2.686, 12.15, 14.884], [8.632, 3.79, 14.964], [2.576, 7.963, 14.985], [8.538, 12.418, 14.919], [6.838, 10.964, 14.936], [5.596, 8.058, 14.949], [7.729, 0.961, 14.986], [8.635, 8.151, 15.036], [1.008, 6.766, 15.029], [1.559, 9.381, 15.064], [4.526, 4.915, 15.047], [3.019, 3.853, 15.077], [0.482, 5.293, 15.766], [4.226, 12.182, 15.671], [5.049, 6.49, 15.716], [4.074, 7.971, 15.782], [3.187, 0.693, 15.793], [6.186, 9.547, 15.76], [7.127, 8.066, 15.772], [6.975, 12.565, 15.758], [1.513, 3.86, 15.806], [7.158, 3.815, 15.915], [2.106, 10.824, 15.87], [1.283, 12.427, 15.845], [4.466, 3.336, 15.915], [8.154, 2.364, 15.932], [1.296, 8.041, 16.103], [6.59, 6.607, 16.669], [4.658, 9.443, 16.669], [3.713, 10.835, 16.678], [1.006, 2.387, 16.784], [7.62, 5.281, 16.704], [1.768, 0.873, 16.779], [2.672, 6.123, 16.831], [8.588, 9.963, 17.018], [6.036, 1.696, 16.893], [1.352, 8.03, 17.745], [4.461, 3.426, 17.666], [7.074, 12.455, 17.527], [7.108, 8.036, 17.611], [1.484, 3.89, 17.616], [4.247, 12.374, 17.503], [4.148, 8.025, 17.613], [7.179, 3.832, 17.699], [1.3, 12.296, 17.599], [5.078, 6.519, 17.582], [8.203, 2.349, 17.74], [2.29, 10.849, 17.668], [6.146, 9.507, 17.597], [0.398, 5.26, 17.675], [3.247, 0.834, 17.666], [1.858, 9.471, 18.577], [4.554, 5.046, 18.398], [7.728, 0.858, 18.487], [0.843, 6.58, 18.644], [3.597, 2.257, 18.64], [6.664, 10.914, 18.436], [8.5, 8.028, 18.534], [2.964, 3.903, 18.382], [5.622, 12.335, 18.439], [2.836, 8.013, 18.622], [5.812, 3.855, 18.686], [8.548, 12.249, 18.442], [5.614, 8.033, 18.507], [8.625, 3.839, 18.637], [2.789, 12.318, 18.515], [0.358, 9.413, 19.51], [3.336, 5.039, 19.657], [6.183, 0.836, 19.286], [2.427, 6.453, 19.397], [5.254, 2.257, 19.179], [8.123, 10.838, 19.415], [7.08, 6.034, 19.054], [1.364, 1.262, 19.286], [4.248, 10.326, 19.264], [5.538, 8.116, 20.209], [8.419, 3.947, 20.347], [2.818, 12.353, 20.208], [2.711, 7.813, 20.423], [5.629, 3.398, 20.437], [8.601, 12.332, 20.229], [8.487, 7.813, 20.23], [2.735, 3.41, 20.068], [5.66, 12.356, 20.208], [1.096, 6.548, 20.467], [4.006, 2.26, 20.372], [6.637, 10.884, 20.258], [1.913, 9.445, 20.312], [5.01, 5.053, 20.12], [7.683, 0.867, 20.253], [6.245, 9.454, 21.104], [0.706, 5.055, 21.351], [3.346, 0.84, 21.153], [5.397, 6.538, 20.992], [8.349, 2.292, 21.038], [2.316, 10.879, 21.115], [4.168, 7.796, 21.242], [7.068, 3.417, 21.372], [1.347, 12.365, 21.114], [7.039, 7.833, 21.053], [1.293, 3.394, 20.986], [4.285, 12.32, 21.108], [1.224, 8.112, 21.245], [4.1, 3.897, 21.098], [7.128, 12.376, 21.136], [4.686, 9.403, 21.867], [7.658, 5.048, 21.775], [1.827, 0.851, 22.053], [6.741, 6.446, 22.032], [0.926, 2.274, 22.28], [3.814, 10.832, 21.956], [2.76, 6.059, 22.35], [5.64, 1.292, 22.129], [8.573, 10.351, 22.078], [1.275, 8.035, 22.929], [4.308, 3.743, 22.814], [7.122, 12.333, 22.823], [7.104, 7.96, 22.884], [1.484, 3.902, 22.706], [4.275, 12.294, 22.86], [4.201, 8.06, 22.936], [7.303, 3.92, 23.064], [1.372, 12.329, 22.885], [5.182, 6.585, 22.845], [7.909, 2.292, 22.75], [2.332, 10.858, 22.902], [6.154, 9.456, 22.858], [0.2, 5.048, 23.054], [3.309, 0.817, 22.951], [1.83, 9.5, 23.8], [4.678, 5.212, 23.744], [7.586, 0.86, 23.669], [0.736, 6.528, 23.824], [3.73, 2.296, 23.749], [6.602, 10.866, 23.699], [8.447, 8.014, 23.828], [2.838, 3.854, 23.723], [5.646, 12.325, 23.755], [2.788, 8.055, 23.812], [5.808, 3.868, 23.816], [8.606, 12.38, 23.734], [5.648, 8.055, 23.826], [8.839, 3.396, 23.775], [2.851, 12.282, 23.812]]}, "structure_relaxed_in_r2scan": {"lattice_angstrom": [[8.647, 0.0, 0.0], [0.0, 12.971, 0.0], [2.522, 1.653, 40.334]], "species": ["Zr", "Zr", "B", "Zr", "B", "B", "B", "B", "B", "B", "B", "B", "B", "B", "B", "B", "B", "B", "B", "B", "B", "B", "B", "B", "B", "B", "B", "B", "B", "B", "B", "B", "B", "B", "B", "B", "B", "B", "B", "B", "B", "B", "Zr", "Zr", "Zr", "B", "B", "B", "Zr", "Zn", "Zn", "Zn", "Te", "Zn", "Zn", "Te", "Te", "Te", "Te", "Te", "Te", "Zn", "Zn", "Zn", "Zn", "Zn", "Zn", "Te", "Te", "Te", "Te", "Te", "Te", "Zn", "Zn", "Zn", "Zn", "Zn", "Zn", "Te", "Te", "Te", "Te", "Te", "Te", "Zn", "Zn", "Zn", "Zn", "Zn", "Zn", "Te", "Te", "Te", "Te", "Te", "Te", "Zn", "Zn", "Zn", "Zn", "Zn", "Zn", "Te", "Te", "Te", "Te", "Te", "Te", "Zn", "Zn", "Zn", "Zn", "Zn", "Zn", "Te", "Te", "Te", "Te", "Te", "Te", "Zn", "Zn", "Zn", "Zn", "Zn", "Zn", "Te", "Te", "Te", "Te", "Te", "Te", "Zn", "Zn", "Zn", "Zn", "Zn", "Zn", "Te", "Te", "Te", "Te", "Te", "Te", "Zn", "Zn", "Zn", "Zn", "Zr", "Zn", "Zn", "Zr", "Zr", "Zr", "B", "B", "B", "B", "B", "B", "B", "B", "B", "B", "B", "B", "B", "B", "B", "B", "B", "B", "B", "B", "B", "B", "B", "B", "B", "B", "B", "B", "B", "B", "B", "B", "B", "B", "B", "B", "B", "B", "Zr", "Zr", "Zr", "B", "B", "B", "B", "B", "B", "B", "B", "B", "B", "B", "B", "B", "B", "B", "B", "B", "B", "B", "B", "B", "B", "B", "B", "B", "B", "B", "B", "B", "B", "B", "B", "B", "B", "B", "B", "Zr", "Zr", "Zr", "B", "B", "B", "B", "B", "B", "B", "B", "B", "B", "B", "B", "B", "B", "B", "B", "B", "B", "B", "B", "B", "B", "B", "B", "B", "B", "B", "B", "B", "B", "B", "B", "B", "B", "B", "B", "Zr", "Zr", "Zr", "B", "B", "B", "B", "B", "B", "B", "B", "B", "B", "B", "B", "B", "B", "B", "B", "B", "B", "B", "B", "B", "B", "B", "B", "B", "B", "B", "B", "B", "B"], "cartesian_positions_angstrom": [[1.75, 8.373, -15.82], [7.595, 12.587, -15.616], [3.6, 12.133, -15.679], [4.544, 4.265, -15.37], [0.743, 3.518, -15.594], [6.45, 7.764, -15.59], [5.61, 9.19, -15.63], [8.422, 4.863, -15.566], [2.748, 0.603, -15.619], [0.447, 10.449, -14.693], [6.127, 10.635, -14.72], [3.129, 6.372, -14.716], [4.1, 9.193, -14.756], [3.193, 10.734, -14.709], [5.067, 12.065, -14.759], [3.265, 2.03, -14.65], [6.31, 1.735, -14.679], [1.258, 0.577, -14.668], [6.937, 4.871, -14.634], [0.242, 6.294, -14.617], [6.008, 6.373, -14.586], [2.176, 3.431, -14.637], [7.881, 7.741, -14.603], [0.361, 2.122, -14.627], [6.428, 3.402, -13.873], [4.66, 10.597, -13.866], [0.816, 12.098, -13.825], [7.513, 10.656, -13.81], [2.656, 4.888, -13.82], [3.707, 7.813, -13.817], [8.296, 9.188, -13.74], [5.481, 0.485, -13.804], [1.66, 6.251, -13.757], [4.714, 2.013, -13.805], [1.824, 1.966, -13.681], [1.852, 10.802, -13.719], [7.454, 6.285, -13.639], [4.593, 6.397, -13.68], [7.618, 2.198, -13.626], [1.293, 9.209, -13.425], [7.075, 0.654, -13.311], [2.155, 7.817, -13.297], [0.262, 4.218, -13.261], [5.998, 8.553, -13.264], [3.182, 12.84, -13.302], [7.945, 12.228, -13.084], [4.181, 4.877, -12.901], [4.926, 3.479, -12.921], [0.375, 10.62, -11.874], [6.338, 12.354, -11.758], [2.686, 6.26, -11.787], [6.542, 2.481, -11.708], [4.433, 10.674, -11.665], [7.136, 6.334, -11.568], [1.924, 2.143, -11.592], [6.804, 8.598, -10.123], [1.935, 12.897, -10.09], [2.197, 8.455, -10.044], [2.134, 4.256, -10.02], [6.611, 4.425, -9.91], [6.349, 0.63, -9.574], [4.402, 8.641, -8.589], [4.338, 4.326, -8.442], [4.081, 12.973, -8.408], [0.201, 8.472, -8.391], [0.072, 4.288, -8.358], [8.571, 0.018, -8.335], [4.267, 2.188, -6.862], [4.345, 6.512, -6.935], [4.324, 10.779, -6.944], [0.024, 2.162, -6.811], [0.012, 6.418, -6.814], [8.651, 10.743, -6.926], [6.486, 10.809, -5.35], [6.486, 2.162, -5.35], [6.486, 6.486, -5.35], [2.162, 10.809, -5.35], [2.162, 2.162, -5.35], [2.162, 6.486, -5.35], [6.486, 12.971, -3.822], [6.486, 4.324, -3.822], [6.486, 8.647, -3.822], [2.162, 12.971, -3.822], [2.162, 4.324, -3.822], [2.162, 8.647, -3.822], [0.0, 8.647, -2.293], [0.0, 0.0, -2.293], [0.0, 4.324, -2.293], [4.324, 8.647, -2.293], [4.324, 0.0, -2.293], [4.324, 4.324, -2.293], [0.0, 10.809, -0.764], [0.0, 2.162, -0.764], [0.0, 6.486, -0.764], [4.324, 10.809, -0.764], [4.324, 2.162, -0.764], [4.324, 6.486, -0.764], [2.162, 6.486, 0.764], [2.162, 10.809, 0.764], [2.162, 2.162, 0.764], [6.486, 6.486, 0.764], [6.486, 10.809, 0.764], [6.486, 2.162, 0.764], [2.162, 8.647, 2.293], [2.162, 12.971, 2.293], [2.162, 4.324, 2.293], [6.486, 8.647, 2.293], [6.486, 12.971, 2.293], [6.486, 4.324, 2.293], [4.324, 4.324, 3.822], [4.324, 8.647, 3.822], [4.324, 0.0, 3.822], [8.647, 4.324, 3.822], [8.647, 8.647, 3.822], [8.647, 0.0, 3.822], [4.324, 6.486, 5.35], [4.324, 10.809, 5.35], [4.324, 2.162, 5.35], [8.647, 6.486, 5.35], [8.647, 10.809, 5.35], [8.647, 2.162, 5.35], [6.477, 2.224, 6.891], [6.493, 6.474, 6.874], [6.486, 10.799, 6.885], [2.17, 2.185, 6.871], [2.16, 6.482, 6.861], [2.161, 10.77, 6.887], [2.117, 12.968, 8.371], [2.128, 4.349, 8.398], [6.452, 12.991, 8.382], [6.538, 4.37, 8.452], [6.442, 8.624, 8.428], [2.145, 8.601, 8.448], [4.28, 4.577, 9.863], [4.256, 0.032, 9.858], [8.594, 0.152, 9.904], [4.299, 8.438, 9.98], [8.598, 8.462, 9.945], [0.051, 4.379, 10.068], [4.712, 2.267, 11.21], [8.648, 10.812, 11.222], [4.225, 10.815, 11.517], [0.334, 2.16, 11.535], [-0.04, 6.46, 11.666], [4.409, 6.457, 11.729], [6.523, 10.86, 12.819], [4.011, 3.778, 13.251], [1.389, 12.022, 13.238], [2.141, 6.869, 13.18], [4.162, 0.374, 13.529], [7.227, 2.729, 13.425], [8.532, 10.079, 14.036], [7.134, 5.955, 14.441], [1.242, 1.633, 14.499], [4.162, 10.047, 14.506], [6.225, 0.888, 14.368], [5.288, 2.223, 14.635], [5.762, 12.238, 14.928], [5.822, 3.838, 14.93], [3.626, 2.171, 14.997], [2.823, 12.071, 15.002], [8.648, 3.684, 15.02], [2.612, 7.933, 15.029], [8.711, 12.51, 14.969], [6.655, 10.775, 14.983], [5.658, 7.897, 15.033], [7.678, 0.843, 15.137], [8.644, 8.11, 15.154], [0.963, 6.689, 15.119], [1.572, 9.332, 15.115], [4.492, 4.89, 15.201], [3.044, 3.817, 15.216], [0.441, 5.197, 15.872], [4.343, 12.214, 15.869], [5.033, 6.443, 15.879], [4.107, 7.93, 15.843], [3.167, 0.658, 15.883], [6.127, 9.415, 15.884], [7.156, 8.03, 15.931], [7.281, 12.186, 15.906], [1.508, 3.788, 15.9], [7.178, 3.815, 15.97], [2.143, 10.766, 15.944], [1.403, 12.416, 15.937], [4.548, 3.288, 16.0], [8.082, 2.292, 16.037], [1.341, 7.971, 16.161], [6.6, 6.562, 16.784], [4.627, 9.372, 16.776], [3.737, 10.793, 16.711], [0.965, 2.322, 16.85], [7.609, 5.254, 16.828], [1.79, 0.84, 16.886], [2.721, 6.008, 16.843], [8.525, 10.006, 17.057], [5.83, 1.171, 16.857], [1.372, 8.003, 17.808], [4.522, 3.325, 17.754], [7.18, 12.217, 17.628], [7.144, 7.974, 17.724], [1.479, 3.787, 17.71], [4.262, 12.257, 17.671], [4.186, 7.949, 17.711], [7.174, 3.809, 17.791], [1.356, 12.258, 17.71], [5.087, 6.43, 17.696], [8.14, 2.286, 17.803], [2.345, 10.806, 17.758], [6.102, 9.388, 17.729], [0.424, 5.197, 17.759], [3.273, 0.763, 17.762], [1.93, 9.419, 18.661], [4.56, 4.963, 18.488], [7.697, 0.77, 18.524], [0.915, 6.524, 18.703], [3.638, 2.165, 18.706], [6.631, 10.775, 18.58], [8.534, 7.964, 18.641], [2.971, 3.797, 18.46], [5.676, 12.24, 18.528], [2.857, 7.911, 18.671], [5.826, 3.804, 18.804], [8.628, 12.23, 18.575], [5.662, 7.882, 18.623], [8.623, 3.768, 18.713], [2.821, 12.258, 18.644], [0.403, 9.387, 19.53], [3.322, 4.961, 19.721], [6.189, 0.759, 19.373], [2.448, 6.411, 19.543], [5.275, 2.179, 19.246], [8.15, 10.773, 19.481], [7.143, 5.985, 19.263], [1.372, 1.218, 19.392], [4.282, 10.239, 19.521], [5.654, 7.957, 20.317], [8.433, 3.844, 20.425], [2.853, 12.278, 20.337], [2.812, 7.858, 20.452], [5.637, 3.325, 20.519], [8.645, 12.249, 20.346], [8.564, 7.862, 20.366], [2.746, 3.344, 20.158], [5.699, 12.271, 20.308], [1.049, 6.469, 20.527], [4.0, 2.166, 20.446], [6.667, 10.797, 20.365], [1.906, 9.398, 20.416], [4.982, 4.956, 20.22], [7.696, 0.77, 20.308], [6.232, 9.388, 21.202], [0.7, 4.985, 21.416], [3.391, 0.757, 21.276], [5.288, 6.42, 21.135], [8.32, 2.192, 21.132], [2.341, 10.811, 21.234], [4.223, 7.815, 21.292], [7.07, 3.352, 21.439], [1.375, 12.282, 21.248], [7.173, 7.917, 21.22], [1.317, 3.344, 21.077], [4.331, 12.242, 21.221], [1.33, 8.008, 21.348], [4.108, 3.777, 21.201], [7.169, 12.284, 21.231], [4.726, 9.359, 22.07], [7.665, 4.972, 21.837], [1.864, 0.764, 22.168], [6.768, 6.41, 21.993], [0.953, 2.172, 22.293], [3.837, 10.769, 22.093], [2.855, 5.965, 22.371], [5.668, 1.263, 22.245], [8.608, 10.216, 22.113], [1.32, 7.937, 23.02], [4.295, 3.71, 22.919], [7.142, 12.283, 22.908], [7.127, 7.829, 23.023], [1.479, 3.794, 22.812], [4.309, 12.233, 22.987], [4.22, 7.953, 23.031], [7.287, 3.821, 23.136], [1.389, 12.265, 23.028], [5.302, 6.52, 22.982], [7.973, 2.202, 22.879], [2.341, 10.782, 23.022], [6.234, 9.388, 22.97], [0.22, 4.99, 23.129], [3.344, 0.752, 23.072], [1.842, 9.409, 23.908], [4.762, 5.158, 23.854], [7.598, 0.783, 23.768], [0.786, 6.454, 23.899], [3.752, 2.24, 23.851], [6.684, 10.811, 23.792], [8.488, 7.92, 23.936], [2.818, 3.744, 23.827], [5.683, 12.252, 23.861], [2.819, 7.964, 23.916], [5.798, 3.753, 23.898], [8.618, 12.308, 23.846], [5.676, 8.006, 23.931], [8.802, 3.398, 23.891], [2.876, 12.209, 23.941]]}}], "notes_on_the_results": {"notes": ["the search could add or remove atoms at the chemical potentials given, as if from a reservoir, and the interface energy includes what that gained; had the two crystals been their only source, with pure elements left over, the same cells would give 2.34 J/m², or less if those elements reacted in turn", "the calculated gap is 0.2 to 0.4 eV narrower than the measured one"]}, "run_times": ["structure search with the learned potential PET-MAD, 2 runs (303 to 304 atoms): 1,375 to 1,795 s each on 16 vCPUs (AMD EPYC, Intel Xeon).", "r²SCAN relaxation in our DFT code, 2 runs (303 to 304 atoms): 809 to 1,109 s each on 60 vCPUs (AMD EPYC).", "r²SCAN single point in our DFT code (303 atoms): 515 s on 60 vCPUs (AMD EPYC).", "r²SCAN single point in our DFT code (304 atoms): 255 s on 60 vCPUs (Intel Xeon)."]}